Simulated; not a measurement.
{"reaction": "GaMe2(OiPr) + HF → GaMeF(OiPr) + CH4", "what": "Exchange of Me in isopropoxodimethylgallium with HF, in the gas", "ligands": {"Me": "methyl", "OiPr": "isopropoxo"}, "about": "Each species is calculated as one uncharged molecule in vacuum, in its lowest form found, whatever its form in a real solid, liquid or vapour. Molecules are chosen to fill series, and some have never been made.", "series": ["Exchange of Me in MMe2(OiPr) with HF, in the gas", "Exchange of Me in GaMe2Z with HF, in the gas", "Exchange of Me in GaMe2(OiPr) with a co-reactant, in the gas"], "method": {"program": "The DFT code, in Gaussian basis sets, with all electrons and scalar relativity (X2C).", "structures": "Shapes, conformers and spins were searched with the learned potential OrbMol-v2. The lowest few of each spin were then relaxed in PBE0-D3(BJ), which also gave the harmonic vibrations. That used x2c-TZVPPall on C and H, and the energies' basis on other atoms.", "energies": "Single points on those structures, each with a search for lower electronic states, in x2c-TZVPPall (quadruple zeta from K on) with added diffuse functions, and with no counterpoise correction. Open shells are unrestricted, and so is a singlet where that lowers it. Each species has the spin that is lowest in ωB97M-V, which is the main method. ωB97M(2) is a double hybrid.", "CCSD(T)": "On restricted Hartree–Fock orbitals, in x2c-TZVPPall, plus MP2's change on going to x2c-QZVPPall with added diffuse functions. Hf to Hg instead have cc-pwCVTZ-PP and cc-pwCVQZ-PP, with core potentials. The valence is correlated, with any shells just under it, and the rest is frozen. It isn't extrapolated to a complete basis.", "thermal_terms": "An ideal gas at 1 bar, of rigid rotors with PBE0-D3(BJ)'s unscaled harmonic vibrations. The entropy of modes under about 100 cm⁻¹ is damped by Grimme's formula. Only one conformer counts, so entropies and free energies of floppy molecules are rough. All the methods share these terms, and the spin–orbit shift.", "charges_and_bond_orders": "Intrinsic charges and spin populations come from the DFT code's own form of intrinsic atomic orbitals, and bond orders are Wiberg–Mayer indices in similar orbitals.", "spin_orbit_coupling": "Only degenerate radicals' first-order lowering is counted, from their PBE0 orbitals, or for a free atom from the DFT code's built-in PBE atom."}, "check_against_measurements": "On 30 measured exchange enthalpies (nearly all the mean, per ligand, of replacing all of a centre's halides, methyls or hydrides with HF or water), ωB97M-V is off by a mean of 5 kJ/mol (11%), and passes the marks that were set beforehand. Its changes between like molecules are 19% off, and 58 of the 58 clear ones have the right sign. The other methods' mean errors are PBE0-D3(BJ) 15% on 32, r²SCAN-D4 10% on 32, ωB97M(2) 9.7%, CCSD(T) 7.6%. Cases that the two ωB97M functionals were probably fitted to don't count for those.", "check_of_the_search": "Of 139 random reactions that were searched again, with 2.5 times the effort and other random starts, 0 of 263 species and 2 of 32 saddles came out over 4 kJ/mol lower. The largest fall in a barrier was 41 kJ/mol (13%). The reaction enthalpies moved by a mean of 0.1 kJ/mol (0.04%). That leaves out 1 whose repeat hadn't ended.", "products_less_reactants": {"enthalpy_at_298_K_kJ_per_mol": {"ωB97M-V": -106.0, "PBE0-D3(BJ)": -101.7, "r²SCAN-D4": -113.8, "ωB97M(2)": -107.6, "CCSD(T)": -101.7}, "agreement": "The 5 values agree on its sign. They span 12 kJ/mol, or 11% of ωB97M-V's.", "its_parts_kJ_per_mol": {"ωB97M-V electronic energy": -109.9, "spin–orbit shift": 0.0, "PBE0-D3(BJ) zero-point energy": 6.1, "heating to 298 K": -2.2}, "PBE0-D3(BJ)_entropy_at_298_K_J_per_mol_K": -17, "ωB97M-V_Gibbs_energy_at_1_bar_kJ_per_mol": {"298 K": -101, "500 K": -98, "700 K": -94}, "D3(BJ)_dispersion's_part_of_PBE0's_value_kJ_per_mol": 3.4}, "barrier": {"path": "One step, in the reactant's spin, in which one molecule of the co-reactant binds to the centre, and passes a hydrogen to the leaving ligand's donor atom. No other mechanism was searched, and one may be faster. Any complex of the two reactants isn't calculated here. Where a Lewis acid meets a base such as NH3 or H2O, the barrier from their complex can be higher by 100 kJ/mol or more.", "search": "It's the lowest found in 32 tries with the learned potential OrbMol-v2, refined in PBE0-D3(BJ). Only the potential's own saddle, which lies close by, was followed downhill to both sides.", "check_against_measurements": "This kind of step is unchecked, as the check had no such case. A check on 9 measured activation energies (of β-hydride elimination from alkyls of B, Al and Ga, and of the decay of SiH4, Si2H6 and GeH4) missed its marks, as only 5 gave a saddle in PBE0. With ωB97M-V added for such saddles, 9 of the same cases give one, and ωB97M-V is off by a mean of 10 kJ/mol (6.3%), and most on Si2H6, whose saddle lies under its products. Its changes between like molecules are 83% off, and too few are clear for a verdict.", "from_the_separate_reactants_to_the_saddle_without_tunnelling": {"enthalpy_at_298_K_kJ_per_mol": {"ωB97M-V": 31.3, "PBE0-D3(BJ)": 25.3, "r²SCAN-D4": 12.5, "ωB97M(2)": 35.9, "CCSD(T)": 40.7}, "agreement": "The 5 values agree on its sign. They span 28 kJ/mol, or 90% of ωB97M-V's.", "its_parts_kJ_per_mol": {"ωB97M-V electronic energy": 37.9, "spin–orbit shift": 0.0, "PBE0-D3(BJ) zero-point energy": -1.5, "heating to 298 K": -5.1}, "PBE0-D3(BJ)_entropy_at_298_K_J_per_mol_K": -149, "ωB97M-V_Gibbs_energy_at_1_bar_kJ_per_mol": {"298 K": 76, "500 K": 106, "700 K": 136}, "D3(BJ)_dispersion's_part_of_PBE0's_value_kJ_per_mol": -5.5}, "saddle_in_PBE0-D3(BJ)": {"imaginary_wavenumber_cm⁻¹": 978, "breaking": [{"bond": "F–H", "length_Å": 1.142, "order": 0.38}, {"bond": "Ga–C", "length_Å": 2.145, "order": 0.47}], "forming": [{"bond": "C–H", "length_Å": 1.438, "order": 0.36}, {"bond": "Ga–F", "length_Å": 2.054, "order": 0.28}], "moving_hydrogen's_intrinsic_charge_e": 0.38, "centre's_intrinsic_charge_e": 1.12, "atoms_Å": "Ga 0.000 0.000 0.000; C -0.650 -2.043 0.086; H -1.553 -2.053 -0.523; H -0.796 -2.794 0.874; H 0.195 -2.423 -0.493; C -1.131 1.274 -0.907; H -2.148 1.217 -0.520; H -0.747 2.283 -0.757; H -1.151 1.070 -1.978; C 3.829 -1.098 -0.097; C 2.604 -0.769 0.733; C 2.969 -0.108 2.049; O 1.772 0.085 -0.024; H 3.542 -1.577 -1.033; H 4.371 -0.180 -0.337; H 4.502 -1.767 0.445; H 2.079 -1.712 0.958; H 3.623 -0.752 2.642; H 3.490 0.833 1.858; H 2.073 0.105 2.633; F -0.565 -0.306 1.950; H -0.656 -1.211 1.259"}}, "rates": {"method": "Transition-state theory for this one path, with no tunnelling or recrossing, for a free precursor molecule in 100 Pa of the co-reactant. It's capped where the step or its reverse would outrun the collisions of hard spheres 5 Å across. Where the two bind by over about 90 kJ/mol, most of the precursor can be held as their complex, and reacts more slowly than this. It's the forward rate alone, in the high-pressure limit, so a small molecule at a reactor's pressure can be far slower, and a surface far faster. The rates aren't checked against measurements, and an error of 10 kJ/mol changes one 8-fold at 300 °C. The methods share their entropies, whose error can be tenfold too, and isn't in the spread.", "200 °C": {"log10_of_the_rate_per_s": {"ωB97M-V": -1.3, "PBE0-D3(BJ)": -0.6, "r²SCAN-D4": 0.8, "ωB97M(2)": -1.8, "CCSD(T)": -2.3}, "spread_across_methods_in_powers_of_ten": 3.1, "in_ωB97M-V": {"set_by": "the saddle", "ΔH_kJ_per_mol": 30, "log10_of_the_prefactor_of_exp(−ΔH/RT)_per_s": 2.1}}, "300 °C": {"log10_of_the_rate_per_s": {"ωB97M-V": -0.6, "PBE0-D3(BJ)": -0.1, "r²SCAN-D4": 1.1, "ωB97M(2)": -1.0, "CCSD(T)": -1.4}, "spread_across_methods_in_powers_of_ten": 2.6, "in_ωB97M-V": {"set_by": "the saddle", "ΔH_kJ_per_mol": 30, "log10_of_the_prefactor_of_exp(−ΔH/RT)_per_s": 2.2}}, "400 °C": {"log10_of_the_rate_per_s": {"ωB97M-V": -0.1, "PBE0-D3(BJ)": 0.3, "r²SCAN-D4": 1.3, "ωB97M(2)": -0.5, "CCSD(T)": -0.8}, "spread_across_methods_in_powers_of_ten": 2.2, "in_ωB97M-V": {"set_by": "the saddle", "ΔH_kJ_per_mol": 31, "log10_of_the_prefactor_of_exp(−ΔH/RT)_per_s": 2.3}}}, "species": [{"species": "GaMe2(OiPr)", "name": "isopropoxodimethylgallium", "formula": "C5H13GaO", "spin": "singlet", "starts_relaxed": {"by the learned potential": 32, "by DFT, until clearly higher": 2}, "in_PBE0-D3(BJ)": {"bonds_to_the_centre": [{"ligand": "Me", "count": 2, "distances_Å": {"Ga–C": 1.953}, "bond_order": 0.87, "relaxed_force_constant_N_per_m": 234, "ligand's_intrinsic_charge_e": -0.3}, {"ligand": "OiPr", "count": 1, "distances_Å": {"Ga–O": 1.792}, "bond_order": 0.85, "relaxed_force_constant_N_per_m": 340, "ligand's_intrinsic_charge_e": -0.44}], "angles_degrees": {"C–Ga–C": [130], "C–Ga–O": [112, 118]}, "centre's_charge_e": {"intrinsic": 1.03, "Bader": 1.47}, "dipole_moment_D": 1.54, "highest_filled_level_eV": -7.43, "orbital_gap_eV": 7.0, "zero_point_energy_kJ_per_mol": 444.9, "entropy_at_298_K_J_per_mol_K": 447, "strongest_harmonic_infrared_bands_[cm⁻¹,km/mol]": [[657, 54], [778, 82], [1022, 101], [1166, 114], [3129, 92]], "atoms_Å": "Ga 0.000 0.000 0.000; C -0.622 -1.696 0.742; H -1.449 -2.101 0.159; H -0.984 -1.539 1.762; H 0.180 -2.434 0.781; C -0.998 1.466 -0.796; H -1.690 1.895 -0.069; H -0.316 2.246 -1.135; H -1.590 1.118 -1.644; C 4.060 -0.262 -0.044; C 2.712 -0.562 0.582; C 2.753 -0.419 2.093; O 1.763 0.319 0.026; H 4.007 -0.366 -1.129; H 4.356 0.764 0.185; H 4.830 -0.940 0.333; H 2.449 -1.605 0.344; H 3.500 -1.082 2.535; H 2.998 0.610 2.362; H 1.782 -0.666 2.531"}}, {"species": "HF", "name": "hydrogen fluoride", "formula": "HF", "smiles": "F", "spin": "singlet"}, {"species": "GaMeF(OiPr)", "name": "fluoro(isopropoxo)(methyl)gallium", "formula": "C4H10FGaO", "spin": "singlet", "starts_relaxed": {"by the learned potential": 32, "by DFT, until clearly higher": 3}, "in_PBE0-D3(BJ)": {"bonds_to_the_centre": [{"ligand": "Me", "count": 1, "distances_Å": {"Ga–C": 1.925}, "bond_order": 0.92, "relaxed_force_constant_N_per_m": 258, "ligand's_intrinsic_charge_e": -0.24}, {"ligand": "F", "count": 1, "distances_Å": {"Ga–F": 1.762}, "bond_order": 0.66, "relaxed_force_constant_N_per_m": 365, "ligand's_intrinsic_charge_e": -0.58}, {"ligand": "OiPr", "count": 1, "distances_Å": {"Ga–O": 1.764}, "bond_order": 0.9, "relaxed_force_constant_N_per_m": 380, "ligand's_intrinsic_charge_e": -0.39}], "angles_degrees": {"C–Ga–F": [120], "C–Ga–O": [125], "F–Ga–O": [115]}, "centre's_charge_e": {"intrinsic": 1.21, "Bader": 1.69}, "dipole_moment_D": 1.52, "highest_filled_level_eV": -7.94, "orbital_gap_eV": 7.29, "zero_point_energy_kJ_per_mol": 358.3, "entropy_at_298_K_J_per_mol_K": 417, "strongest_harmonic_infrared_bands_[cm⁻¹,km/mol]": [[634, 60], [657, 69], [1011, 96], [1178, 124], [1198, 53]], "atoms_Å": "Ga 0.000 0.000 0.000; C -1.053 -1.218 1.055; H -0.543 -2.179 1.122; H -1.207 -0.819 2.056; H -2.018 -1.378 0.574; F 0.352 -0.373 -1.685; C 0.665 2.995 -1.342; C 1.457 2.429 -0.178; C 2.756 1.789 -0.629; O 0.675 1.522 0.582; H 0.431 2.206 -2.062; H -0.267 3.439 -0.987; H 1.236 3.767 -1.861; H 1.693 3.247 0.513; H 2.556 0.981 -1.338; H 3.297 1.383 0.227; H 3.398 2.521 -1.124"}}, {"species": "CH4", "name": "methane", "formula": "CH4", "smiles": "C", "spin": "singlet"}], "run_times": ["search over shapes, conformers and spins, with the learned potential OrbMol-v2, 4 runs (2 to 20 atoms): 10 to 175 s each on 4 vCPUs (AMD EPYC).", "PBE0-D3(BJ) relaxations and vibrations, in the DFT code, 2 runs (17 to 20 atoms): 191 to 199 s each on 8 vCPUs (AMD EPYC).", "single points in four functionals, with PBE0's charges and bond orders, in the DFT code, 3 runs (17 to 22 atoms): 84 to 124 s each on 8 vCPUs (AMD EPYC).", "PBE0-D3(BJ) relaxations and vibrations, in the DFT code, 2 runs (2 to 5 atoms): 4 to 7 s each on 4 vCPUs (AMD EPYC).", "single points in four functionals, with PBE0's charges and bond orders, in the DFT code, 2 runs (2 to 5 atoms): 9 to 14 s each on 4 vCPUs (AMD EPYC).", "CCSD(T) in a triple-zeta basis, and MP2 in a quadruple-zeta one, in the DFT code, 2 runs (17 to 20 atoms): 230 to 318 s each on 16 vCPUs (AMD EPYC).", "CCSD(T) in a triple-zeta basis, and MP2 in a quadruple-zeta one, in the DFT code, 2 runs (2 to 5 atoms): 3 to 5 s each on 4 vCPUs (AMD EPYC).", "search for the saddle point, with the learned potential OrbMol-v2 (22 atoms): 508 s on 4 vCPUs (AMD EPYC).", "PBE0-D3(BJ) saddle search and vibrations, in the DFT code (22 atoms): 137 s on 8 vCPUs (AMD EPYC).", "CCSD(T) in a triple-zeta basis, and MP2 in a quadruple-zeta one, in the DFT code (22 atoms): 342 s on 32 vCPUs (AMD EPYC)."]}